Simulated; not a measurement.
{"formula": "ScZr3F15", "space_group": "R-3c", "property": "lattice thermal conductivity", "of": {"temperature_K": 600}, "method": {"name": "the phonons' Boltzmann equation with three-phonon, four-phonon and isotope scattering, and wave-like tunnelling between branches, on forces from r²SCAN", "program": "The DFT code, phono3py 4.13 and FourPhonon 1.3, with our own scripts for the force constants", "known_error": "In our test of r²SCAN near 300 K on 7 crystals with such strongly damped phonons, it was typically a factor of 1.4 from the measured value, and mostly too low."}, "notes": ["The crystal is taken as perfectly ordered, and any mixing of its elements on one kind of site, as in a solid solution, would usually lower the conductivity, and greatly if their masses differ widely.", "The conductivity is a mean over directions, for the perfect lattice as it is at 0 K, whether or not that survives to this temperature.", "The force constants were fitted to the forces in 38 randomly displaced supercells, with Born charges found by perturbation theory with r²SCAN.", "The strongest bonds set the cubic forces' share, which says little of a loosely held atom.", "The carriers' medians are weighted by the heat that each mode carries, and that of the free path needn't be the product of the other two. These medians follow whichever modes still carry the heat, so more scattering can raise them.", "Branches are counted from the lowest at each wavevector.", "The phonons' mesh has 135 wavevectors, and a listed mode's share of the heat is that of all its equivalent wavevectors together. The modes nearest Γ also stand for the longer waves that the mesh misses, so their shares, and those of the lowest frequencies, depend on the mesh. The four-phonon rates are sampled at random, so the lifetime and share of a mode that is scattered mostly that way can be far off.", "Tunnelling between branches is in the conductivity, and is left out of the shares of the heat and of the medians.", "An element's sites are numbered in the order in which the structure lists them.", "Wavevectors q are in the reciprocal axes of the conventional cell. After ≡ comes the shortest equivalent one.", "The remaining notes are on the crystal's structure and ground state.", "The gap of a halide in r²SCAN is typically 25 to 35% too narrow, by our tests."], "caution": "Some of these results are doubtful; see the notes after them.", "values": {"conductivity_W_per_m_K": 2.1, "conductivity_by_axis_W_per_m_K": {"a": 1.9, "b": 1.9, "c": 2.5}, "isotopically_pure_conductivity_W_per_m_K": 2.1, "conductivity_in_100_nm_grains_W_per_m_K": 2.0, "conductivity_by_axis_within_one_100_nm_grain_W_per_m_K": {"a": 1.8, "b": 1.8, "c": 2.3}, "frequency_below_which_heat_is_carried_in_100_nm_grains_cm-1": {"50%": 83, "90%": 259}, "percent_of_heat_by_the_lowest_three_branches_in_100_nm_grains": 43, "lattice_thermal_diffusivity_mm2_per_s": 0.65, "isochoric_heat_capacity_MJ_per_m3_K": 3.2, "heat_carriers": {"median_free_path_nm": 3.1, "median_speed_km_per_s": 2.7, "median_lifetime_ps": 1.0, "percent_of_heat_capacity_that_carries_half_the_heat": 1.0}, "frequency_below_which_heat_is_carried_cm-1": {"50%": 74, "90%": 249}, "percent_of_heat_by_frequency_cm-1": {"0 to 50": 34, "50 to 100": 31, "100 to 150": 14, "150 to 200": 6, "200 to 250": 4, "250 to 300": 4, "300 to 350": 3, "over 350": 3}, "percent_of_heat_by_branch": {"1": 20, "2": 19, "3": 8, "4": 8, "5": 2, "6": 4, "7 to 114": 39}, "modes_that_carry_the_most_heat": [{"branch": 2, "at": "q = (1/3, 0, 0)", "equivalent_wavevectors": 6, "frequency_cm-1": 42, "speed_km_per_s": 4.9, "lifetime_ps": 3.4, "percent_of_heat": 7.0}, {"branch": 1, "at": "q = (0, 1/3, 1/5)", "equivalent_wavevectors": 6, "frequency_cm-1": 47, "speed_km_per_s": 5.0, "lifetime_ps": 2.7, "percent_of_heat": 4.8}, {"branch": 1, "at": "q = (1/3, 0, 0)", "equivalent_wavevectors": 6, "frequency_cm-1": 36, "speed_km_per_s": 3.9, "lifetime_ps": 3.1, "percent_of_heat": 4.1}, {"branch": 3, "at": "q = (0, 0, 1/5)", "equivalent_wavevectors": 2, "frequency_cm-1": 40, "speed_km_per_s": 6.4, "lifetime_ps": 6.9, "percent_of_heat": 4.1}, {"branch": 4, "at": "q = (1/3, 0, 0)", "equivalent_wavevectors": 6, "frequency_cm-1": 61, "speed_km_per_s": 4.8, "lifetime_ps": 1.8, "percent_of_heat": 3.5}, {"branch": 2, "at": "q = (0, 0, 1/5)", "equivalent_wavevectors": 2, "frequency_cm-1": 27, "speed_km_per_s": 4.5, "lifetime_ps": 11, "percent_of_heat": 3.2}, {"branch": 1, "at": "q = (0, 0, 1/5)", "equivalent_wavevectors": 2, "frequency_cm-1": 27, "speed_km_per_s": 4.5, "lifetime_ps": 11, "percent_of_heat": 3.2}, {"branch": 4, "at": "q = (0, 1/3, 1/5)", "equivalent_wavevectors": 6, "frequency_cm-1": 67, "speed_km_per_s": 5.1, "lifetime_ps": 1.4, "percent_of_heat": 2.5}], "heat_capacity_weighted_anharmonic_linewidth_percent_of_frequency": 7.2, "cubic_forces_at_classical_thermal_displacements_percent_of_harmonic": 22, "four_phonon_percent_of_heat_carrying_phonons_scattering": 24, "tunnelling_percent_of_conductivity": 53}, "structure": {"cell": {"a": 12.08, "c": 11.095}, "sites": [["Sc", "6a", 0, 0, 0.25], ["Zr", "18e", 0.4308, 0, 0.25], ["F", "18e", 0.7088, 0, 0.25], ["F", "36f", 0.0547, 0.4783, 0.6235], ["F", "36f", 0.077, 0.1584, 0.1448]], "relaxed_in": "r²SCAN", "starting_structure": "a guess, made by putting other elements into another crystal's structure, and relaxing or resizing it with learned potentials"}, "ground_state": {"method": "r²SCAN", "program": "dft", "energy_above_hull_meV_per_atom": 0, "magnetic_order": "none"}, "notes_on_the_results": {"notes": ["The conductivity would be 17% higher without four-phonon scattering, and unchanged in the relaxation-time approximation.", "Our own correction for the longest sound waves, which phono3py's mesh samples poorly, gives 6% of the conductivity.", "The grains' walls are taken to scatter every phonon. The conductivity in grains includes 1.1 W/(m K) of tunnelling, which was calculated again with the walls' scattering added to the modes' widths. The values by axis within one grain include tunnelling.", "Tunnelling isn't calculated again for the mean values without four-phonon scattering and with one isotope of each element, but is held at 1.1 W/(m K).", "By the fitted force constants, the lowest optical mode at Γ is 68 cm⁻¹, with 51% of its kinetic energy on F (28% on F3 and 20% on F2), 31% on Zr and 17% on Sc; and the lowest mode of the waves that double the cell, at q = (0, 1/2, 1) ≡ (1/2, 1/2, 0), is 23 cm⁻¹, with 72% of its kinetic energy on F (30% on F3 and 28% on F2) and 22% on Zr. Under 40 cm⁻¹ the fit can be off by tens of cm⁻¹, and can hide a weak instability. A mode can be low because its atoms are heavy, so these shares needn't show which atom is held most loosely.", "At 600 K its phonons are strongly damped. Heat then also shifts their frequencies, which is left out, and can change the value by a third or more.", "A separate calculation of its harmonic spectrum, by frozen waves, found no imaginary mode at its own wavevectors."]}, "run_times": {"this_property": ["Drawing of randomly displaced supercells: 3 s on 4 vCPUs (AMD EPYC).", "r²SCAN single point, 42 runs: from 10 s (114 atoms, 4 k-points) to 37 s (190 atoms, 4 k-points) on 16 vCPUs (AMD EPYC), summing to 15 min.", "r²SCAN DFPT permittivity and Born charges with their ground state (38 atoms, 3×3×3 k-mesh, further k-points of its own for the field's response): 16 s on 16 vCPUs (AMD EPYC).", "phono3py and FourPhonon, phonon Boltzmann transport with three-phonon scattering and randomly sampled four-phonon processes, after a fit of force constants to given forces (38 atoms, 135 three-phonon q-points): 6.6 min on 16 vCPUs (AMD EPYC).", "Together these used 5.7 vCPU-hours."]}}